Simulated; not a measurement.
{"formula": "Ba3SrTe4", "space_group": "Cmmm", "property": "phonon spectrum", "method": {"name": "harmonic phonons by finite displacements in r²SCAN+rVV10", "program": "The DFT code for the forces and phonopy 4.13 for the interpolation, with our own scripts for the force constants and sums", "known_error": "In our tests of r²SCAN on insulators without moments, the highest optical frequency at Γ, without any longitudinal shift, was typically 1.3% from the measured one (91 crystals) and the entropy at 298 K 1.2% (62), with nine in ten within about 6 and 4%, but one soft polar mode was 30% too low."}, "notes": ["The force constants are from frozen waves at 6 distinct wavevectors, on a superlattice that is at least 9 Å across.", "The LO–TO splitting is from Born charges and ε∞ found by perturbation theory with r²SCAN.", "The optical frequencies at Γ are without the shift of the longitudinal modes.", "On a superlattice under 10 Å across the displacements may be off by 5% or more, since it has few of the long waves on which they rest.", "The sums over the modes are given whether or not the crystal survives to each temperature, and leave out anharmonicity and thermal expansion.", "An instability between the calculated wavevectors could be missed, as could a weak one to a uniform strain.", "The Debye temperature is that of a Debye spectrum with the same mean frequency, and can lie far from the usual one, which rests on the sound waves.", "The dispersion's lines are in the reciprocal axes of the conventional cell, and run from Γ up to the wave that doubles the primitive cell. A point with * is interpolated, which is least sure for the lowest branches, and can make a real mode imaginary. At ζ = 0 the longitudinal modes have their shift for that direction. On a superlattice under 10 Å across, a low mode with * can be off by half or more, as one was in our test of HfVGe.", "Wavevectors q are in the reciprocal axes of the conventional cell. After ≡ comes the shortest equivalent one.", "The values leave out spin–orbit coupling.", "The remaining notes are on the crystal's structure and ground state.", "The gap in r²SCAN+rVV10 is typically 20 to 30% too narrow, by our tests.", "With spin–orbit coupling a gap in r²SCAN+rVV10 is usually too narrow, so it needn't be nearer the real one than the gap without."], "structure": {"cell": {"a": 9.805, "b": 13.864, "c": 4.901}, "sites": [["Ba", "2a", 0, 0, 0], ["Ba", "4f", 0.25, 0.25, 0.5], ["Sr", "2b", 0.5, 0, 0], ["Te", "4h", 0.2585, 0, 0.5], ["Te", "4i", 0, 0.2543, 0]], "relaxed_in": "r²SCAN+rVV10", "starting_structure": "a calculated one from the Alexandria database"}, "values": {"has_imaginary_modes": false, "highest_frequency_cm-1": 148, "optical_frequencies_at_gamma_cm-1": [43, 44, 68, 76, 76, 77, 77, 78, 78, 89, 90, 98, 100, 101, 102, 107, 109, 109, 114, 124, 126], "highest_longitudinal_frequency_at_gamma_cm-1": 148, "frequencies_at_zone_boundary_cm-1": {"q = (1, 0, 0) ≡ (0, 1, 0)": [31, 31, 33, 33, 47, 50, 75, 75, 79, 80, 85, 90, 90, 94, 101, 102, 103, 109, 109, 111, 113, 113, 121, 121], "q = (1, 0, 1/2)": [42, 43, 44, 45, 67, 68, 76, 77, 78, 78, 78, 79, 89, 90, 98, 102, 103, 104, 107, 112, 114, 114, 124, 125], "q = (1/2, 1/2, 0)": [44, 45, 47, 48, 56, 59, 61, 64, 66, 71, 74, 78, 90, 93, 101, 103, 103, 103, 105, 107, 112, 118, 137, 144], "q = (0, 0, 1/2)": [47, 50, 56, 56, 60, 62, 75, 78, 79, 83, 90, 90, 91, 91, 95, 96, 104, 105, 105, 113, 113, 114, 114, 120], "q = (1/2, 1/2, 1/2)": [53, 57, 58, 60, 64, 67, 69, 73, 74, 75, 80, 80, 91, 97, 100, 101, 104, 105, 107, 108, 114, 115, 117, 119]}, "dispersion_cm-1": {"(ζ, 0, 0)": {"ζ = 0": [0, 0, 0, 44, 44, 68, 76, 76, 77, 77, 78, 78, 89, 90, 99, 101, 102, 106, 107, 109, 114, 124, 125, 148], "ζ = 1/4*": [12, 22, 29, 48, 53, 65, 67, 69, 72, 74, 81, 86, 91, 93, 96, 98, 102, 104, 107, 107, 114, 126, 128, 146], "ζ = 1/2*": [25, 43, 51, 53, 54, 59, 60, 61, 63, 74, 83, 87, 89, 90, 96, 101, 103, 103, 105, 110, 114, 126, 130, 141], "ζ = 3/4*": [37, 38, 38, 42, 43, 57, 61, 71, 76, 81, 86, 86, 92, 94, 96, 101, 102, 105, 107, 108, 113, 120, 126, 131], "ζ = 1": [31, 31, 33, 33, 47, 50, 75, 75, 79, 80, 85, 90, 90, 94, 101, 102, 103, 109, 109, 111, 113, 113, 121, 121]}, "(0, ζ, 0)": {"ζ = 0": [0, 0, 0, 43, 44, 68, 76, 76, 77, 77, 78, 78, 89, 90, 99, 100, 102, 107, 109, 109, 111, 123, 126, 148], "ζ = 1/4*": [9, 9, 24, 43, 43, 68, 72, 75, 76, 77, 78, 84, 89, 93, 97, 99, 102, 105, 109, 109, 109, 122, 127, 146], "ζ = 1/2*": [18, 18, 41, 41, 46, 61, 62, 76, 76, 79, 85, 89, 90, 94, 96, 99, 103, 105, 105, 109, 109, 120, 126, 140], "ζ = 3/4*": [25, 26, 37, 37, 51, 53, 66, 75, 76, 79, 90, 91, 93, 95, 98, 101, 102, 103, 109, 109, 110, 116, 123, 130], "ζ = 1": [31, 31, 33, 33, 47, 50, 75, 75, 79, 80, 85, 90, 90, 94, 101, 102, 103, 109, 109, 111, 113, 113, 121, 121]}, "(0, 0, ζ)": {"ζ = 0": [0, 0, 0, 43, 44, 68, 76, 77, 77, 77, 78, 78, 89, 90, 99, 100, 101, 107, 107, 109, 114, 124, 126, 147], "ζ = 1/8*": [14, 22, 30, 48, 53, 66, 71, 72, 74, 74, 83, 83, 91, 93, 98, 98, 102, 106, 107, 107, 114, 121, 123, 145], "ζ = 1/4*": [28, 43, 56, 58, 62, 66, 67, 67, 68, 74, 85, 88, 92, 94, 96, 98, 103, 104, 108, 108, 113, 115, 117, 140], "ζ = 3/8*": [39, 56, 59, 60, 60, 63, 64, 72, 78, 84, 87, 91, 91, 93, 96, 96, 101, 105, 108, 108, 112, 113, 114, 130], "ζ = 1/2": [47, 50, 56, 56, 60, 62, 75, 78, 79, 83, 90, 90, 91, 91, 95, 96, 104, 105, 105, 113, 113, 114, 114, 120]}}, "density_of_states": {"bin_width_cm-1": 10, "percent_of_modes": [0, 0, 1, 2, 7, 10, 11, 11, 10, 13, 18, 12, 4, 2, 1]}, "mean_frequency_cm-1": 85, "mean_frequency_by_element_cm-1": {"Ba": 84, "Sr": 96, "Te": 84}, "debye_temperature_of_the_mean_frequency_K": 164, "widest_gap_cm-1": 0, "zero_point_energy_meV_per_atom": 15.9, "vibrational_free_energy_meV_per_atom": {"50 K": 14, "100 K": 6, "200 K": -27, "298 K": -72, "600 K": -255, "1000 K": -557}, "vibrational_entropy_J_per_K_mol_atoms": {"50 K": 9.6, "100 K": 22.9, "200 K": 39.0, "298 K": 48.7, "600 K": 66.0, "1000 K": 78.7}, "isochoric_heat_capacity_J_per_K_mol_atoms": {"50 K": 15.4, "100 K": 21.9, "200 K": 24.1, "298 K": 24.6, "600 K": 24.8, "1000 K": 24.9}, "isochoric_specific_heat_at_298_K_J_per_g_K": 0.195, "mean_on_site_force_constant_N_per_m": {"Ba": 62, "Sr": 51, "Te": 57}, "rms_displacement_along_one_axis_at_298_K_Å": {"Ba": 0.111, "Sr": 0.116, "Te": 0.112}, "rms_displacement_along_one_axis_at_0_K_Å": {"Ba": 0.041, "Sr": 0.047, "Te": 0.042}, "rms_displacement_by_axis_at_298_K_Å": {"Ba": {"a": 0.111, "b": 0.113, "c": 0.109}, "Sr": {"a": 0.115, "b": 0.117, "c": 0.116}, "Te": {"a": 0.111, "b": 0.114, "c": 0.111}}}, "ground_state": {"method": "r²SCAN+rVV10", "program": "dft", "energy_above_hull_meV_per_atom": 9, "magnetic_order": "none"}, "notes_on_the_results": {"notes": ["The zone's boundary is listed only where a wave doubles the cell. The softest mode there has 53% of its kinetic energy on Ba and 47% on Te, and moves the atoms mostly along a.", "The spectrum has no gap wider than 6 cm⁻¹."]}, "run_times": {"this_property": ["r²SCAN+rVV10 single point (8 atoms, 96 k-points): 18 s on 4 vCPUs (AMD EPYC).", "r²SCAN+rVV10 single point, 40 runs: from 11 s (8 atoms, 96 k-points) to 29 s (16 atoms, 48 k-points) on 16 vCPUs (AMD EPYC), summing to 12 min.", "r²SCAN DFPT permittivity and Born charges with their ground state (8 atoms, 54 k-points, further k-points of its own for the field's response): 26 s on 16 vCPUs (AMD EPYC).", "phonopy, phonon spectrum and thermal properties from given force constants (8 atoms): 2 s on 4 vCPUs (AMD EPYC).", "phonopy, phonon density of states from given force constants (8 atoms): 2 s on 4 vCPUs (AMD EPYC).", "phonopy, phonon dispersion from given force constants (8 atoms): 2 s on 4 vCPUs (AMD EPYC).", "Together these used 3.5 vCPU-hours."]}}